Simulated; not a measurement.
{"formula": "KNaThF6", "space_group": "P-3", "property": "lattice thermal conductivity", "of": {"temperature_K": 600}, "method": {"name": "the phonons' Boltzmann equation with three-phonon, four-phonon and isotope scattering, and wave-like tunnelling between branches, on forces from r²SCAN", "program": "The DFT code, phono3py 4.13 and FourPhonon 1.3, with our own scripts for the force constants", "known_error": "In our tests near 300 K, some in PBEsol, crystals that were too anharmonic for this method or had imaginary modes came out at 0.3 to 4 times the measured value."}, "notes": ["An element's sites are numbered in the order in which the structure lists them.", "Wavevectors q are in the reciprocal axes of the conventional cell.", "The vibrations are calculated without spin–orbit coupling, which can shift them with such heavy atoms.", "The remaining notes are on the crystal's structure and ground state.", "The gap of a halide in r²SCAN is typically 25 to 35% too narrow, by our tests.", "With spin–orbit coupling a gap in r²SCAN is usually too narrow, so it needn't be nearer the real one than the gap without."], "caution": "Some of these results are doubtful; see the notes after them.", "values": {"conductivity_W_per_m_K": null}, "structure": {"cell": {"a": 6.288, "c": 7.864}, "sites": [["K", "2d", "1/3", "2/3", 0.1096], ["Na", "2c", 0, 0, 0.2657], ["Th", "2d", "1/3", "2/3", 0.6234], ["F", "6g", 0.0774, 0.3875, 0.4011], ["F", "6g", 0.1052, 0.381, 0.8247]], "relaxed_in": "r²SCAN", "starting_structure": "a measured one from the Crystallography Open Database"}, "ground_state": {"method": "r²SCAN", "program": "dft", "energy_above_hull_meV_per_atom": 0, "magnetic_order": "none"}, "notes_on_the_results": {"notes": ["The conductivity isn't settled, since at 600 K the calculated widths of its phonons are on average 11.9% of their frequencies, and we trust this perturbation theory only up to 8%. The fitted force constants give no imaginary phonon.", "The solution itself came to 0.82 W/(m K), as a mean over directions. That and the figures below may be far off, and count as no values. In our tests, crystals that were too anharmonic mostly came out at 0.4 to 0.9 times their measured conductivities, but CuI at 4 times. The force constants were fitted to the forces in 78 randomly displaced supercells, with Born charges found by perturbation theory with r²SCAN.", "By direction, the solution came to 0.93 W/(m K) in the plane of a and b, and 0.61 along c.", "The heat capacity is 2.69 MJ/(m³ K). In displacements as large as classical thermal motion's, the cubic forces are 28% of the harmonic ones. The strongest bonds set that figure, which says little of a loosely held atom. Over all the modes, most of which carry little heat, the phonons' widths are on average 11.9% of their frequencies. Four-phonon collisions make 20% of the scattering of those that carry the heat.", "Half of the heat is carried by phonons below 38 cm⁻¹, and nine tenths below 240, in a spectrum that reaches 481. Half is carried by free paths of over 3.2 nm, in modes that hold 0.93% of the heat capacity. Half is carried by phonons that are faster than 1.8 km/s, and half by those that live longer than 1.8 ps. These medians follow whichever modes still carry the heat, so more scattering can raise them.", "By frequency, in steps of 50 cm⁻¹ from zero, the shares of the heat are 60, 15, 9, 3, 3, 2, 2 and 3%, with 3% above 400. By branch, counted from the lowest at each wavevector, the first 6 carry 21, 30, 20, 1, 1 and 1%, and the other 48 together 26%.", "These are the 8 modes with the largest shares of the heat on this mesh of 343 wavevectors, each with its number of equivalent wavevectors, its frequency, speed and lifetime, and their joint share: branch 3 at q = (1/7, 0, 0), ×6, 33 cm⁻¹, 3.5 km/s, 3.0 ps, 5.6%; branch 1 at q = (1/7, 0, 0), ×6, 16 cm⁻¹, 2.0 km/s, 7.1 ps, 4.1%; branch 2 at q = (1/7, 0, 0), ×6, 18 cm⁻¹, 2.1 km/s, 6.0 ps, 4.1%; branch 2 at q = (0, 1/7, 1/7), ×6, 22 cm⁻¹, 2.0 km/s, 5.9 ps, 3.0%; branch 3 at q = (0, 0, 1/7), ×2, 21 cm⁻¹, 3.4 km/s, 7.1 ps, 2.7%; branch 3 at q = (1/7, 0, 1/7), ×6, 38 cm⁻¹, 3.0 km/s, 2.5 ps, 2.7%; branch 2 at q = (1/7, 0, 1/7), ×6, 21 cm⁻¹, 2.0 km/s, 5.2 ps, 2.5%; branch 1 at q = (0, 1/7, 1/7), ×6, 22 cm⁻¹, 2.0 km/s, 5.0 ps, 2.4%. The modes nearest Γ also stand for the longer waves that the mesh misses, so their shares, and those of the lowest frequencies, depend on the mesh. The four-phonon rates are sampled at random, so the lifetime and share of a mode that is scattered mostly that way can be far off.", "It would be 12% higher without four-phonon scattering, the same with one isotope of each element, and the same by relaxation times, which treat every collision as resisting the flow. Tunnelling between modes gives 56% of it, or 0.46 W/(m K), which is left out of the shares of the heat above. Our own correction for the longest sound waves, which phono3py's mesh samples poorly, gives 6% of the conductivity. In grains of 100 nm, whose walls scatter every phonon, it is 0.80 W/(m K), or 98% as much. That includes 0.46 W/(m K) of tunnelling, which was calculated again with the walls' scattering added to the modes' widths. Of the heat in those grains, tunnelling aside, half is carried below 40 cm⁻¹ and nine tenths below 271, and the lowest three branches carry 69%. With tunnelling, the conductivity within such a grain is 0.90 W/(m K) along a, 0.90 along b and 0.59 along c. Tunnelling isn't calculated again for the mean values without four-phonon scattering and with one isotope of each element, but is held at 0.46 W/(m K).", "By the fitted force constants, the lowest optical mode at Γ is 84 cm⁻¹, moving the atoms mostly along c, with 85% of its kinetic energy on Na; and the lowest mode of the waves that double the cell, at A, is 29 cm⁻¹, moving the atoms mostly perpendicular to c, with 66% of its kinetic energy on Th and 25% on F (15% on F1 and 10% on F2). Under 40 cm⁻¹ the fit can be off by tens of cm⁻¹, and can hide a weak instability. A mode can be low because its atoms are heavy, so these shares needn't show which atom is held most loosely.", "At 600 K its phonons are strongly damped. Heat then also shifts their frequencies, which is left out, and can change the value by a third or more.", "A separate calculation of its harmonic spectrum, by frozen waves, found no imaginary mode at its own wavevectors."]}, "run_times": {"this_property": ["Drawing of randomly displaced supercells: 2 s on 4 vCPUs (AMD EPYC).", "r²SCAN single point, 76 runs: from 9 s (72 atoms, 4 k-points) to 30 s (90 atoms, 2×2×2 k-mesh) on 16 vCPUs (AMD EPYC), summing to 17 min.", "r²SCAN single point, 6 runs (54 atoms, 4 k-points): 22 to 25 s each on 4 vCPUs (AMD EPYC), summing to 2.4 min.", "r²SCAN DFPT permittivity and Born charges with their ground state (18 atoms, 36 k-points, further k-points of its own for the field's response): 12 s on 16 vCPUs (AMD EPYC).", "phono3py and FourPhonon, phonon Boltzmann transport with three-phonon scattering and randomly sampled four-phonon processes, after a fit of force constants to given forces (18 atoms, 343 three-phonon q-points): 7.8 min on 16 vCPUs (Intel Xeon).", "Together these used 6.8 vCPU-hours."]}}